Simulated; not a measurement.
{"formula": "BaHI", "space_group": "P4/nmm", "property": "vacancy", "of": {"defect": "H vacancy", "charge": 0}, "method": {"name": "r²SCAN+rVV10 supercell, relaxed in a fixed cell", "program": "dft", "known_error": "In 25 pure metals the vacancy's energy was 0.3 eV from the measured one on average and up to 1.1 eV off, and five vacancies other than O's in compounds with a gap were 0.2 to 1.1 eV too low; no alloy or metallic compound was checked, and of magnetic compounds only two oxides, whose O vacancies were 0.3 and 0.9 eV too high."}, "notes": ["It is in a supercell of 60 atoms that repeats every 13.0 Å.", "In the compound the chemical potential of H is at most its element's, and wherever it is lower, the vacancy costs less by as much.", "Only the neutral defect was calculated, though in a crystal with a gap a charged one may cost less.", "The values leave out spin–orbit coupling.", "The remaining notes are on the crystal's structure and ground state.", "The gap in r²SCAN+rVV10 is typically 20 to 30% too narrow, by our tests."], "structure": {"origin_choice": 2, "cell": {"a": 4.713, "c": 7.689}, "sites": [["Ba", "2c", 0.25, 0.25, 0.1731], ["H", "2a", 0.75, 0.25, 0], ["I", "2c", 0.25, 0.25, 0.6591]], "relaxed_in": "r²SCAN+rVV10", "starting_structure": "a measured one from the Crystallography Open Database"}, "values": {"formation_energy_with_its_atom_put_in_its_element_eV": 1.23, "the_same_with_no_atom_moved_eV": 1.25, "element_as": "H₂ molecules", "change_of_net_moment_muB": 1.0}, "ground_state": {"method": "r²SCAN+rVV10", "program": "dft", "energy_above_hull_meV_per_atom": 0, "magnetic_order": "none"}, "notes_on_the_results": {"notes": ["Relaxing moves the nearest atoms: 4 Ba by 0.04 Å outwards.", "The crystal's gap in r²SCAN+rVV10 is 3.05 eV, and the vacancy leaves 1.0 electrons in it, about 2.2 eV above the valence band.", "A learned potential (PET-OMat) gave DFT its first guess, and found no other low minimum by pushing the atoms around this vacancy."]}, "run_times": {"this_property": ["The learned potential PET-OMat, relaxations of a supercell with a vacancy (59 atoms, 1 defect position): 33 s on 16 vCPUs (AMD EPYC).", "r²SCAN+rVV10 relaxation in a fixed cell, 3 runs (4 k-points): from 11 s (60 atoms, 4 steps) to 37 s (59 atoms, spin-polarised, 4 steps) on 16 vCPUs (AMD EPYC), summing to 73 s.", "r²SCAN+rVV10 single point, 4 runs (59 atoms, spin-polarised): from 14 s (4 k-points) to 26 s (2×2×2 k-mesh) on 16 vCPUs (AMD EPYC), summing to 86 s.", "r²SCAN+rVV10 single point, 2 runs (6 atoms): 4 s (40 k-points) and 6 s (80 k-points) on 4 vCPUs (AMD EPYC).", "Together these used 52 vCPU-minutes.", "Its runs, timed or not, include those on the perfect crystal, but not any shared ones behind its element's energy."]}}